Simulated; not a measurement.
{"fragment": "CH3C(O)CHC(CH2)O", "formula": "C5H6O2", "face": "Pt(111)", "about": "Part of a network of reactions for the thermal atomic layer deposition of Pt on itself. The slab was cut from the crystal at rev-vdW-DF2's lattice (a = 3.954 Å), and is 6.8 Å thick, with its lowest 50% of atoms held. In rev-vdW-DF2's tests of this slab with Cl, CO and an adatom, a finer k-mesh than the energies' moved an energy of adsorption by up to 0.02 eV (1.5%), a wider cell (where the site was the same) by 0.03 eV (1.7%), and more held layers by 0.04 eV (2.7%), where the percentages are of those energies' mean size.", "method": "Plane-wave PAW DFT. rev-vdW-DF2 made the structures and vibrations, from starts that learned potentials proposed, and r²SCAN+rVV10, optB88-vdW and RPBE are single points on those structures. optB88-vdW is close kin to rev-vdW-DF2, so their agreement shows little, and RPBE has no dispersion, so it binds large fragments too weakly. A star marks what is adsorbed. Each fragment is alone in its cell on a clean face, where a film that grows is crowded and rough. Energies are electronic, with no zero-point energy unless they say so. The slab is Pt76, with its lowest 38 atoms held, in a cell of 1.29 nm² by 25 Å, with a dipole correction. Its k-mesh is 2×2 shifted for structures and 3×3 shifted for energies, which are extrapolated from a Gaussian smearing of 0.2 eV. Each energy had a search for lower electronic states. rev-vdW-DF2's also tested for a magnet, and the other methods have spin only where it found one. Free molecules and solids were relaxed in rev-vdW-DF2 too, in cells and meshes of their own, and each method has one cutoff for them and the slab. Atoms count as bonded within 1.22 times the sum of their covalent radii plus 0.1 Å, and hollows of different stacking aren't told apart. Wavenumbers are with the slab held still, so by the reduced mass the stretch of a bond to one of its atoms is too low, by up to about half where that atom is much the lighter.", "search": "The learned potential PET-MAD relaxed 112 starts, which were made by docking it at random sites. It then tried 96 changes to the lowest. Another learned potential relaxed 144 more starts. DFT relaxed 5 of the proposed structures.", "known_errors": ["Against 9 binding energies of H, O and small molecules on Ru, Rh and Ir, derived from measurements, the mean absolute error was 0.33 eV (29% of the mean size) in rev-vdW-DF2, 0.49 (43%) in r²SCAN+rVV10, 0.33 (29%) in optB88-vdW and 0.29 (25%) in RPBE. In rev-vdW-DF2, all of them were too strong. RPBE's error is mostly that of NH₃ and two alkanes, which it binds too weakly or not at all. In rev-vdW-DF2, 7 differences between them of over 0.2 eV (0.61 on average) were 25% off, and 100% had the right sign. So rev-vdW-DF2 missed our pass mark (0.2 eV and 25%, with differences under 50% off and 85% right in sign). Trends between faces are barely tested. No measured case had a halogen, a precursor or a large ligand, or was on Mo or a compound.", "A random 75 early fragments were searched again, about three times as hard and from another seed. In rev-vdW-DF2 that found a state over 0.1 eV lower (3% of a mean formation energy) in 6 of them, by at most 0.8 eV. The larger ones among them had had about 50 to 65 starts on PET-MAD, where later ones have 112."], "first_starts_that_became_something_else_on_PET-MAD": {"cyclo[C(CH3)CHC(O)CH2O]*": 1}, "formation_energy_eV": {"reaction": "5 CH4(g) + 2 H2O(g) → CH3C(O)CHC(CH2)O* + 9 H2(g)", "rev-vdW-DF2": 5.04, "r²SCAN+rVV10": 5.31, "optB88-vdW": 4.93, "RPBE": 7.44, "range": "2.51 eV, 44% of their mean size (0.38 eV without RPBE)", "signs": "agree"}, "in_rev-vdW-DF2": {"bonded": "C to 1 Pt (×2); O to 1 Pt (×2)", "bonds_to_the_slab_Å": {"C1–Pt(s)": [2.11], "O5–Pt(s)": [2.15], "C6–Pt(s)": [2.12], "O13–Pt(s)": [2.17]}, "own_bonds_Å": {"C1–C4": 1.47, "C4–O5": 1.28, "C4–C6": 1.49, "C6–C8": 1.48, "C8–C9": 1.5, "C8–O13": 1.25}, "bader_charge_e": -0.29, "bader_charges_e": {"C1": -0.07, "C4": 0.78, "O5": -1.05, "C6": -0.09, "C8": 0.87, "C9": 0.01, "O13": -1.03}, "work_function_eV": {"clean": 5.95, "with_it": 4.91}, "d_band_centre_of_the_bonded_atoms_when_clean_eV": -2.18, "largest_move_of_a_slab_atom_Å": 0.13, "wavenumbers_cm-1": "44 86 113 118 129 203 215 258 279 363 429 441 512 563 643 658 769 829 897 948 984 988 997 1008 1136 1184 1291 1332 1382 1401 1411 1413 1536 2938 2987 2993 3013 3063 3068", "poses_and_their_eV_above_it_on_the_structures_mesh": [["C to 1 Pt (×2); O to 1 Pt (×2)", 0.0], ["C to 1 Pt (×2); O to 1 Pt (×2)", 0.04], ["C to 1 Pt (×3); O to 1 Pt (×2)", 0.24], ["C to 1 Pt (×2); O to 1 Pt", 0.3]], "structure_Å": "C1 0.00 0.00 2.19; H2 0.45 0.91 2.60; H3 -0.99 -0.22 2.60; C4 0.94 -1.12 2.17; O5 2.21 -0.91 2.14; C6 0.41 -2.52 2.18; H7 -0.59 -2.58 2.65; C8 1.33 -3.55 2.69; C9 0.93 -4.29 3.94; H10 1.72 -4.98 4.25; H11 0.01 -4.85 3.72; H12 0.70 -3.58 4.74; O13 2.44 -3.83 2.18; Pt(s) -0.18 0.26 0.11; Pt(s) 2.53 -0.84 0.01; Pt(s) 0.14 -2.62 0.08; Pt(s) 2.79 -3.68 0.05"}, "run_times": ["a search for a fragment's poses with the learned potential PET-MAD (89 atoms): 851 s on 16 vCPUs (AMD EPYC).", "relaxations with a learned potential, and not DFT (89 atoms): 25 s on one shared H100.", "rev-vdW-DF2 relaxation of a slab, 6 runs (76 to 89 atoms): 85 to 448 s each on 16 vCPUs (AMD EPYC, Intel Xeon).", "rev-vdW-DF2 single point on a slab, with a search for lower electronic states, 3 runs (76 to 89 atoms): 26 to 1,610 s each on 16 vCPUs (AMD EPYC, Intel Xeon).", "r²SCAN+rVV10 single point on a slab, with a search for lower electronic states, 2 runs (76 to 89 atoms): 201 to 232 s each on 16 vCPUs (AMD EPYC).", "optB88-vdW single point on a slab, with a search for lower electronic states, 2 runs (76 to 89 atoms): 82 to 106 s each on 16 vCPUs (AMD EPYC).", "RPBE single point on a slab, with a search for lower electronic states, 2 runs (76 to 89 atoms): 83 to 88 s each on 16 vCPUs (AMD EPYC, Intel Xeon).", "rev-vdW-DF2 force constants of an adsorbate by finite differences in the DFT code, 3 runs (89 atoms): 602 to 1,002 s each on 16 vCPUs (AMD EPYC)."]}